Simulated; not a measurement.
{"formula": "Ba2Pt3Ga", "space_group": "Pmm2", "property": "orbital make-up of the electronic states", "method": {"name": "r²SCAN, with Löwdin's projections of the states", "program": "our DFT code", "known_error": "In our tests on 61 crystals, our DFT code and VASP agreed within 0.05 eV on a centre and 1 point on a share nine times in ten, but another choice of orbitals often changes a share by 10 to 60% of itself, and typically moves a centre by 0.1 eV, or by 0.3 for an early metal's d and 0.7 for a metal's p."}, "notes": ["Our DFT code projects the states on free atoms' orbitals, made orthogonal by Löwdin's method, and our own script averages over energy, so counts and shares are approximate.", "A shell's centre is the mean energy of the middle 80% of its filled states, over all its element's atoms, and its marks are the means around their 10% and 90% points. Its count includes its share of the bonds, so a formally empty shell has one too.", "Energies are from the Fermi level, and states are counted down to −12 eV, or −17 for Ba 5p, Ga 4s and Ga 4p. A shell may have gaps between its marks, so its centre is a mean and needn't be a level. Weight in a distant band can pull a mark far out, and the centre too.", "Densities of states are of both spins, and are converged to about 5%, except beside narrow peaks and in dips. Those at the Fermi level are averaged over about 0.1 eV, so beside a steep edge they take in its tail.", "The rest of the states lies in shells that aren't named, such as most elements' outer s, or in no orbital, as between the atoms. Most metals' empty p shells aren't projected on, so their neighbours' counts and shares take in part of that weight.", "The empty d shell of Ba is projected on for the shares, and not for the counts.", "The d shell of Ba is wide enough to take in part of the neighbours' states, so its weight at the Fermi level can be too high.", "These states are calculated without spin–orbit coupling, which would split Ba 5p and Pt 5d."], "structure": {"cell": {"a": 4.29, "b": 4.61, "c": 7.945}, "sites": [["Ba", "1a", 0, 0, 0], ["Ba", "1c", 0.5, 0, 0.4615], ["Pt", "1b", 0, 0.5, 0.3243], ["Pt", "1b", 0, 0.5, 0.6532], ["Pt", "1d", 0.5, 0.5, 0.1193], ["Ga", "1d", 0.5, 0.5, 0.8123]], "relaxed_in": "r²SCAN", "starting_structure": "a calculated one from the Alexandria database"}, "values": {"filled_shells": {"Ba 5p": {"electrons_per_atom": 6.0, "centre_eV": -13.39, "lower_mark_eV": -13.7, "upper_mark_eV": -12.8}, "Pt 5d": {"electrons_per_atom": 9.3, "centre_eV": -2.82, "lower_mark_eV": -4.2, "upper_mark_eV": -1.2}, "Ga 4s": {"electrons_per_atom": 1.5, "centre_eV": -6.42, "lower_mark_eV": -7.6, "upper_mark_eV": -1.7}, "Ga 4p": {"electrons_per_atom": 2.2, "centre_eV": -2.83, "lower_mark_eV": -6.7, "upper_mark_eV": -0.4}}, "states_at_the_fermi_level_per_eV_per_atom": 0.5, "mean_states_per_eV_per_atom_in_ranges_from_the_fermi_level": {"−1.5 to 0 eV": 0.62, "−0.3 to 0 eV": 0.57, "0 to 0.3 eV": 0.39, "0 to 1.5 eV": 0.53}, "shares_at_the_fermi_level_percent": {"Pt 5d": 39, "Ba 5d": 22, "Ga 4p": 18, "Ga 4s": 3, "the rest": 19}, "states_at_the_fermi_level_per_eV_per_atom_of_its_element": {"Ba 5d": 0.32, "Pt 5d": 0.39, "Ga 4s": 0.079, "Ga 4p": 0.54}}, "ground_state": {"method": "r²SCAN", "program": "our DFT code", "energy_above_hull_meV_per_atom": 75, "magnetic_order": "none"}, "notes_on_the_results": {"notes": ["Within 1.5 eV of the Fermi level the density of states, per eV and atom and averaged over about 0.1 eV, is highest (1.39) at −1.40 eV. Within 1.5 eV of the Fermi level it is lowest (0.27) at −1.00 eV."]}, "run_times": {"this_property": ["Our DFT code, r²SCAN single point with density of states, 2 runs (6 atoms, 320 k-points, 1,890-point k-mesh for the density of states): 34 to 40 s each on 16 vCPUs (AMD EPYC).", "Of these, the runs added for the analysis of the shells (methods run: r²SCAN) used 11 vCPU-minutes.", "Of these, the runs added for the analysis of the Fermi level (methods run: r²SCAN) used 9.1 vCPU-minutes.", "A calculation may also rest on runs that weren't added for it."]}}